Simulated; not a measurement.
{"property": "binding of a point defect to a dislocation", "host": "GaAs", "host_structure": "zinc-blende", "dislocation": "perfect screw dislocation", "burgers_vector": "1/2⟨110⟩, 4.01 Å long", "line": "⟨110⟩", "form": "glide set, reconstructed with a double period, which in r²SCAN lies 0.04 eV/Å above the lowest form found", "defect": "Ge in place of Ga", "series": ["Substitutes for Ga, and its vacancy, at the perfect screw dislocation (glide set) in GaAs, by defect", "Ge in place of Ga at the dislocations of GaAs, by dislocation"], "definition": "The defect's energy in the perfect crystal less that at its best place found at the core, each over the same cell without it, so that a positive value means attraction. The defect is defined by the atoms added and removed, and may take any shape. The main value has the Fermi level at the middle of each method's own gap, and on each side the charge that HSE06 makes stable there, among those found. The cores' own bands keep their filling.", "cell": "A periodic cell of 576 atoms, 16.0 Å long along the line, has two straight dislocations of opposite sign. Each lies 20 Å from the nearest other, and the cell was strained to cancel its mean stress, except along the line. They were begun undissociated, and the cell is too small for widely split partials. One dislocation takes the defect.", "method": "Plane-wave PAW DFT in our DFT code, at 0 K, with no vibrations or spin–orbit coupling. Every run has a cutoff of 330 eV (the middle of its fade, and below the program's default for many elements), with our DFT code's larger frozen core for As, and Gaussian smearing of 0.01 eV. r²SCAN relaxed the structures, at its own lattice. The values in HSE06 and a dielectric-dependent r²SCAN hybrid (8.6% exact exchange, which is 1/ε∞ in r²SCAN) are single points on those. Each supercell's energy follows our DFT code's search for lower electronic states, magnetic ones included. The reference is a perfect supercell of 576 atoms with the same length along the line. Forces are under 0.02 eV/Å, at the k-point (¼, ¼, ¼). Charged cells have Kumagai and Oba's correction, with r²SCAN's static permittivity (a mean of 13.7), and the two cells are aligned by the potential at the atoms farthest from the cores. A charge counts only where our own test finds its carriers bound to the defect, and not spread through the cell or along a core. A carrier that only a hybrid's own relaxation would trap is missed.", "search": "At the core the learned potential PET-MAD made 63 relaxations, from unlike sites and from random leaps. At each charge of the main search another learned potential relaxed 43 starts. DFT relaxed 25 structures: the lowest of those and some sites picked for their strain or bonding, and at other charges its own lowest and some with a bond opened. The perfect crystal was searched likewise, with 6 in DFT.", "known_errors": "This kind of calculation missed its small check against measurements. In Si, r²SCAN binds neutral O 44% and neutral B 90% more strongly than measured, and neutral Au 53% more weakly, though measurements average over sites. A weaker check of sites, mostly against images of nitride alloys, passed with 9 of 10: in eight cases in GaN, AlN and diamond (four from one experiment) r²SCAN puts the solute on the observed side of the core, as its size alone would, and in GaN it picks the dislocation that gathers more Al, but not the one that gathers more Mg. Binding energies in other hosts, and the charge levels, are unchecked. In 15 repeats, a cell with 1.8 times the atoms changed r²SCAN's binding by 0.025 eV (3%) on average, and by up to 0.08 eV (20%) for a charged dopant in GaAs. In 5, a longer line changed it by 0.016 eV (1%) on average. In 29 random cases, two searches from different seeds, one twice as wide and neither with exchanges of atoms, gave main values within 0.05 eV in 25. For a vacancy and an interstitial in SiC they differed by 0.6 and 0.7 eV (19 and 66%). In 6 cases the energy at some charge differed by over 0.1 eV, so the other charges and the levels are less sure. On 67 bindings in 14 semiconductors, r²SCAN in VASP differed by 0.024 eV (2%) on average, and at most by 0.18 eV (43%), for Cu in InP. That leaves out five in which VASP ended in another spin state, and those in which it gave no value. In 58 tests of r²SCAN, PBEsol and RPBE on small cells, these settings gave forces within 0.5% of those at 600 eV with the default cores.", "charge": {"at_the_core": 1, "in_the_perfect_crystal": 1}, "binding_energy_eV": {"r²SCAN": 0.4, "HSE06": 0.39, "dielectric-dependent r²SCAN hybrid": 0.41}, "agreement": "All find attraction. They span 0.02 eV, or 5% of their mean size.", "by_charge": {"+1": {"r²SCAN at the core": "3 As + 1 Ga at 2.44–2.76 Å, 0.0 μB", "r²SCAN in the perfect crystal": "4 As at 2.46 Å, 0.0 μB", "binding_eV": {"r²SCAN": 0.4, "HSE06": 0.39}}, "0": {"r²SCAN at the core": "3 As + 1 Ga at 2.41–2.63 Å, 1.0 μB", "r²SCAN in the perfect crystal": "4 As at 2.51–2.52 Å, 1.0 μB, and metastable, as freeing carriers to a band gains 0.29 eV"}, "−1": {"r²SCAN at the core": "3 As + 1 Ga at 2.38–2.57 Å, 0.0 μB", "r²SCAN in the perfect crystal": "4 As at 2.53–2.54 Å, 0.0 μB, and metastable, as freeing carriers to a band gains 0.75 eV"}, "−3": {"r²SCAN at the core": "changes the other dislocation's bonds, probably by passing carriers to it", "r²SCAN in the perfect crystal": "not calculated"}}, "charge_levels": {"about": "Transitions between the charges that count, in eV above the perfect crystal's valence edge, so with no shallow, hydrogen-like ones. HSE06 has only the charges that r²SCAN makes stable in or near its gap, at the core or in the crystal. The core's are given only within the window in which the clean core stays neutral, as judged by the clean array's bands and by opening a bond to trap two carriers. Here it's narrowed by a deeper trap, which separate runs found by relaxing a guest's charged form without the guest.", "r²SCAN": {"crystal's_gap": 0.96, "in_the_perfect_crystal": "none found", "window": [0.14, 0.79], "at_the_core": {"+1/0": 0.43, "0/−1": 0.7}, "binding_eV_with_the_Fermi_level_at_the_window's_ends": [0.4, 0.85]}, "HSE06": {"crystal's_gap": 1.36, "in_the_perfect_crystal": "none found", "window": [0.17, 1.1], "at_the_core": {"+1/0": 0.71, "0/−1": 0.91}, "binding_eV_with_the_Fermi_level_at_the_window's_ends": [0.39, 0.97]}}, "by_place": {"about": "r²SCAN's binding at each unlike place that it relaxed, with the charge +1 there and in the perfect crystal.", "columns": ["x from the core's middle (Å)", "y", "the clean site's volume (% over the crystal's)", "nearest atoms", "binding (eV)"], "rows": [[-1.0, 0.7, 5.3, "3 As + 1 Ga at 2.44–2.76 Å", 0.4], [-1.0, 0.7, 5.5, "3 As + 1 Ga at 2.44–2.75 Å", 0.4], [-4.4, 0.6, -3.1, "4 As at 2.43–2.49 Å", 0.17], [-2.1, 4.0, -2.9, "4 As at 2.43–2.49 Å", 0.17], [1.4, 3.8, 2.4, "4 As at 2.40–2.62 Å", 0.01], [9.8, -9.3, 0.2, "4 As at 2.46–2.47 Å", 0.01, "between the dislocations"], [0.5, -2.8, 5.7, "4 As at 2.48–2.54 Å", -0.09]]}, "structures_in_r²SCAN": {"about": "Of the main states. Atoms are given in Å from the guest, with z along the line, and at the core y normal to {111}. The crystal's nearest neighbours are 2.45 Å apart. A Löwdin charge depends on its basis, and suits only a comparison of the two places.", "clean_core": {"period_ang": 8.02, "in_8.02_ang_of_line": {"rings_of_3_4_5_or_7_atoms": {"5": 4, "7": 8}, "atoms_without_their_four_usual_neighbours": {"As bonded to 1 As and 3 Ga": 2, "Ga bonded to 3 As and 1 Ga": 2}}, "shortest_and_longest_bonds_ang": {"Ga–As": [2.39, 2.62], "As–As": [2.59, 2.59], "Ga–Ga": [2.61, 2.61]}, "least_and_greatest_bond_angle_deg": [91, 127]}, "at_the_core": {"ang_from_the_core's_middle": 1.3, "clean_site's_Voronoi_volume_percent_over_the_crystal's": 5.3, "clean_site's_neighbours": {"As": 3, "Ga": 1}, "electron's_potential_energy_at_the_clean_site_over_the_far_atoms'_eV": 0.24, "nearest_atoms": "3 As + 1 Ga at 2.44–2.76 Å", "ang_off_its_site": 0.04, "host_atoms_that_moved_over_0.3_bonds": 0, "Lowdin_charge_e": 0.13, "moment_added_to_the_cell_muB": 0.0, "charge_correction_eV": 0.05, "atoms": ["Ge 0.00 0.00 0.00", "As -2.21 -0.95 -0.40", "As 1.64 -1.15 -1.43", "As 0.11 2.31 -0.99", "Ga -0.03 0.09 2.75", "Ga -1.09 3.27 0.98", "Ga -3.41 -0.11 1.56", "As 0.12 2.48 2.93", "Ga 3.82 -0.22 -0.47", "Ga -1.98 -3.40 0.16", "Ga 1.53 -3.60 -1.17", "Ga -3.27 -0.07 -2.52", "Ga 2.45 3.06 -1.57", "As -2.14 -0.92 3.55", "As 3.67 2.18 0.28", "As -3.37 2.35 1.26"]}, "in_the_perfect_crystal": {"nearest_atoms": "4 As at 2.46 Å", "ang_off_its_site": 0.0, "host_atoms_that_moved_over_0.3_bonds": 0, "Lowdin_charge_e": 0.25, "moment_added_to_the_cell_muB": 0.0, "charge_correction_eV": 0.06, "atoms": ["Ge 0.00 0.00 0.00", "As 0.00 2.46 0.00", "As -2.32 -0.82 0.00", "As 1.16 -0.82 -2.01", "As 1.16 -0.82 2.01", "Ga -3.47 0.02 -2.03", "Ga -1.17 3.27 -2.03", "Ga -3.47 0.02 2.03", "Ga -1.18 3.27 2.03", "Ga 2.35 3.27 0.00", "Ga 1.15 -3.31 -1.99", "Ga 3.50 0.02 -1.99", "Ga 1.15 -3.30 1.99", "Ga 3.50 0.02 1.99", "Ga -0.03 0.02 -4.03", "Ga -2.30 -3.31 0.00", "Ga -0.03 0.02 4.03"]}}, "run_times": ["r²SCAN relaxation of the host alone in the dipole's cell, with a search for lower electronic states, in our DFT code (576 atoms): 50 s on one H100.", "a search of a defect's sites and shapes, with the learned potential PET-MAD, 2 runs (576 atoms): 198 to 248 s each on 16 vCPUs (AMD EPYC).", "r²SCAN relaxation of the defect in the dipole's cell, with a search for lower electronic states, in our DFT code, 25 runs (576 atoms): 47 to 124 s each on one H100.", "relaxations with a learned potential, and not DFT, 7 runs (576 atoms): 2 to 14 s each on one shared H100.", "HSE06 single point of the defect in the dipole's cell, with a search for lower electronic states, in our DFT code, 4 runs (576 atoms): 99 to 115 s each on one H100.", "HSE06 single point of the host alone in the dipole's cell, with a search for lower electronic states, in our DFT code (576 atoms): 85 s on one H200.", "r²SCAN relaxation of carriers that the clean core traps, in the dipole's cell, with a search for lower electronic states, in our DFT code, 3 runs (576 atoms): 52 to 392 s each on one H200.", "HSE06 single point of carriers that the clean core traps, in the dipole's cell, with a search for lower electronic states, in our DFT code, 2 runs (576 atoms): 87 to 94 s each on one H200.", "r²SCAN relaxation of carriers that the clean core traps, in the dipole's cell, with a search for lower electronic states, in our DFT code (576 atoms): 57 s on one H100.", "dielectric-dependent r²SCAN hybrid single point of the defect in the dipole's cell, with a search for lower electronic states, in our DFT code (576 atoms): 128 s on one H100.", "dielectric-dependent r²SCAN hybrid single point of the host alone in the dipole's cell, with a search for lower electronic states, in our DFT code (576 atoms): 117 s on one H200.", "r²SCAN relaxation of the host alone in the perfect supercell, with a search for lower electronic states, in our DFT code (576 atoms): 41 s on one H100.", "r²SCAN relaxation of the defect in the perfect supercell, with a search for lower electronic states, in our DFT code, 6 runs (576 atoms): 44 to 150 s each on one H100.", "HSE06 single point of the defect in the perfect supercell, with a search for lower electronic states, in our DFT code, 2 runs (576 atoms): 98 to 116 s each on one H100.", "HSE06 single point of the host alone in the perfect supercell, with a search for lower electronic states, in our DFT code (576 atoms): 87 s on one H200.", "dielectric-dependent r²SCAN hybrid single point of the defect in the perfect supercell, with a search for lower electronic states, in our DFT code (576 atoms): 123 s on one H100.", "dielectric-dependent r²SCAN hybrid single point of the host alone in the perfect supercell, with a search for lower electronic states, in our DFT code (576 atoms): 114 s on one H200."]}